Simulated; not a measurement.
{"formula": "Ba6Mn5O16", "space_group": "Cmce", "property": "surface energy and band edges", "of": {"face": "(0 1 1)", "termination": "Mn (out of BaMn), with Ba at 0.53 Å, O at 0.65 Å, Ba (out of BaMn) at 0.81 Å and O at 0.96 Å beneath it as cut"}, "method": {"name": "r²SCAN+U (U = 1.7 eV on Mn) on a slab, with HSE06 for the band edges that are marked so", "program": "dft"}, "notes": ["The cut isn't flat, but goes round some atoms.", "The cut breaks 20.4 Ba–O (2.65 to 3.27 Å) and 4.4 Mn–O (1.92 Å) bonds per nm², besides 2.9 Ba–O (3.36 Å) contacts, for the two new faces together.", "With a U, the d or f electrons at a face may have several states, and no other was sought.", "The slab is bare and stoichiometric. A learned potential (PET-OMat) chose its cut and starting positions, from which r²SCAN+U relaxed it, with its middle held.", "The remaining notes are on the crystal's structure and ground state.", "In our tests on oxides, the gap in r²SCAN with a U missed measured ones by 0.5 eV on average, and was about as often too wide as too narrow.", "r²SCAN+U can choose the wrong magnetic order, or give one to a crystal that really has none."], "caution": "Some of these results are doubtful; see the notes after them.", "values": {"surface_energy_J_per_m2": null, "ionisation_energy_eV": null, "electron_affinity_eV": null}, "structure": {"cell": {"a": 5.716, "b": 13.167, "c": 20.071}, "sites": [["Ba", "8f", 0, 0.0838, 0.322], ["Ba", "8f", 0, 0.1239, 0.8363], ["Ba", "8f", 0, 0.1452, 0.5222], ["Mn", "4a", 0, 0, 0], ["Mn", "8f", 0, 0.121, 0.0928], ["Mn", "8f", 0, 0.2543, 0.6885], ["O", "8e", 0.25, 0.2399, 0.25], ["O", "8f", 0, 0.0891, 0.1841], ["O", "8f", 0, 0.1169, 0.684], ["O", "8f", 0, 0.1451, 0.9984], ["O", "16g", 0.2164, 0.2241, 0.1151], ["O", "16g", 0.2232, 0.0183, 0.069]], "relaxed_in": "r²SCAN+U (U = 1.7 eV on Mn)", "starting_structure": "a measured one from the Crystallography Open Database", "slab": {"atoms": 216, "thickness_A": 22.0, "surface_cell": {"a": 5.72, "b": 24.0, "gamma": 90.0}}}, "ground_state": {"method": "r²SCAN+U", "program": "dft", "energy_above_hull_meV_per_atom": 0, "magnetic_order": "antiferromagnetic"}, "notes_on_the_results": {"notes": ["The slab, or the cell that it's set against, may not have kept the crystal's state of spins and orbitals, since the slab has under a quarter of that cell's gap. So its figures are unreliable, and none is given as a value.", "The remaining notes are on the crystal's structure and ground state.", "In rougher runs, whose k-points may differ, another magnetic order lies only 1.4 meV per Mn above the one that is given, and has a gap in r²SCAN+U that is about 0.3 eV narrower."], "on_the_method": {"known_error": "None applies, since it gives no value."}}, "run_times": {"this_property": ["The learned potential PET-OMat, first guess at the structure, which DFT may not use (108 atoms): 16 s on 4 vCPUs (AMD EPYC).", "The learned potential PET-OMat, screening and relaxations of candidate slabs, 6 runs: from 9 s (at most 96 atoms) to 5.0 min (at most 200 atoms, 3 faces) on 16 vCPUs (AMD EPYC), summing to 12 min.", "r²SCAN+U relaxation in a fixed cell, 8 runs (spin-polarised, cell with vacuum): from 3.7 min (108 atoms, 3 k-points, 6 steps) to 36 min (216 atoms, 4 k-points, 8 steps) on 16 vCPUs (Intel Xeon), summing to 2.0 h.", "r²SCAN+U relaxation in a fixed cell (216 atoms, 14 k-points, spin-polarised, cell with vacuum, 20 steps): 1.8 h on 32 vCPUs (Intel Xeon).", "r²SCAN+U single point, 13 runs (spin-polarised): from 56 s (108 atoms, 8 k-points) to 17 min (216 atoms, 8 k-points, cell with vacuum) on 16 vCPUs (Intel Xeon), summing to 71 min.", "r²SCAN+U single point, 2 runs (216 atoms, spin-polarised, cell with vacuum): 16 min (10 k-points) and 49 min (30 k-points) on 32 vCPUs (Intel Xeon).", "r²SCAN+U single point with band energies, 4 runs (spin-polarised): from 33 s (108 atoms, 4 k-points, bands at 1 k-point) to 35 min (216 atoms, 4 k-points, bands at 13 k-points, cell with vacuum) on 16 vCPUs (Intel Xeon), summing to 71 min.", "r²SCAN+U single point with band energies, 2 runs (216 atoms, bands at 13 k-points, spin-polarised, cell with vacuum): 27 min (10 k-points) and 54 min (30 k-points) on 32 vCPUs (Intel Xeon).", "HSE06 single point with band energies (108 atoms, 4 k-points, bands at 1 k-point, spin-polarised): 89 s on 32 vCPUs (Intel Xeon).", "HSE06 single point, 3 runs (108 atoms, spin-polarised, cell with vacuum): from 10 min (3 k-points) to 42 min (4 k-points) on 16 vCPUs (Intel Xeon), summing to 76 min.", "Together these used 230 vCPU-hours.", "These runs were for 4 cuts of its faces together."]}}